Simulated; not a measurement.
{"subject": "A step of wet etching: the Zr–N bond of Zr(OH)₃–NHZr(OH)₃, attacked in water by F⁻, with 3 further water molecules", "context": "The cluster is a free molecule that stands for one site of the oxidised surface of a nitride of Zr, with no lattice to hold it. A metal starts with at most four neighbours here, fewer than it has in many solids, and so may react far more easily than its film. Its levels include its uptake of water, which is taken to be fast, so they aren't like for like with a nonmetal's. It can take up only the case's own few waters, which it shares with any second metal, so it may still have too few. The etchant is met in ammonium fluoride and buffered HF. Clusters and etchants are crossed systematically, so this needn't be a workable etch, and one step's rate isn't a film's etch rate.", "cluster_smiles": "[OH][Zr]([OH])([OH])[NH:2][Zr:1]([OH])([OH])[OH]", "etchant_smiles": "[F-:3]", "numbered_atoms": "1 is the centre, 2 leaves it, and 3 or an atom like it attacks. Protons on N, O, S and halogens are free to move, so the names are of the starting forms.", "total_charge": -1, "method": {"search": "A learned potential (OrbMol-v2), with a correction for the solvent that we fitted to DFT, searched at random for the complexes, intermediates and saddles, with protons passing directly or by way of the other molecules. It kept only paths on which the named etchant breaks the named bond, though a water may bind the centre too, and which leave the cluster's other bonds whole. So an attack by another of the molecules, on another bond or on a capping group may be faster. It also left out structures with a further bridge to a metal, which can be much lower. Most of that search ran on a quicker network that we taught to copy the potential, which then refined the lowest. A second search tried more of the waters on each metal, and other ways of sharing them and their protons, at the minima and saddles of the likelier paths, and a third did so again at those that then seemed to decide the barrier. DFT converged those that seemed clearly lower, and ωB97M-V chose among them. B3LYP-D4 binds each of a metal's ligands about 10 kJ/mol more weakly than ωB97M-V. That, and its liking for H₃O⁺, were then allowed for in choosing those forms, the paths and the side wells. All structures are closed shells, so no path by way of radicals, or of the solid's own electrons and holes, was searched.", "structures_and_vibrations": "B3LYP-D4 in PySCF, in a C-PCM continuum of water with SMD's radii (but at least 2 Å for metals), then converged the lowest candidates, followed each saddle downhill to both its ends by relaxations in short steps, and gave the vibrations, by differences of its forces. Its basis is def2-SVP on H to F, and def2-TZVP on heavier atoms without the main groups' f functions, with diffuse functions on N, chalcogens and halogens. Every structure, vibration and energy here is from DFT or beyond. ", "energies": "Final energies are single points by PySCF, in the def2-TZVPD basis with density fitting, in SMD's continuum of water at 25 °C, with SMD18's radii for Br and I and at least 2 Å for each metal. Elements past Kr have def2's scalar-relativistic core potentials, and there is no other relativity, no spin–orbit coupling and no counterpoise correction. The second continuum is C-PCM, with 1.2 times the van der Waals radii (1.32 Å for H, and at least 2.4 Å for metals) and no surface tensions. The values in a vacuum are on the same structures. There most ions with two or more negative charges don't bind their last electrons, which only the basis holds in. CCSD(T) is a composite estimate of its basis limit in a vacuum, with ωB97M-V's solvation energy added: Hartree–Fock in quadruple zeta, MP2's correlation extrapolated from triple and quadruple zeta (both by PySCF), and Psi4's DLPNO-CCSD(T) less its local MP2 in triple zeta, with its normal cut-offs, but for a tight one on pairs and looser ones on triples. The bases are jun-cc-pV(n+d)Z for H, B to F and Al to Cl, cc-pwCVnZ for the d block, and aug-cc-pwCVnZ less its highest diffuse shell for the heavier p block, with core potentials from Cu on. The d block's outer cores and the heavier p block's d shells are correlated, and other cores are frozen. On 14 small reactions of ours, the local approximation was 0.014 eV (0.6% of their mean size) from canonical CCSD(T) on average, and at most 0.04 eV (3%), and bound every complex a little too weakly.", "charges_and_bond_orders": "Charges, Wiberg's bond orders (both in intrinsic atomic orbitals) and frontier levels are ωB97M-V's in SMD. Atoms are numbered by their lines in that point's own structure, and angles are in degrees.", "free_energies": "A free energy adds to each method's energy the zero-point and thermal terms of a rigid rotor and harmonic oscillator, with Grimme's free-rotor entropy for soft modes, at 1 mol/L. Each state is the lowest arrangement that was found for it, with no symmetry number or entropy of conformers, so values are for one bond. Changes of conformer and of hydrogen bonds, the moves of protons away from an intermediate's centre or within the reactants' and products' complexes, and a metal's uptake of water are all taken to be fast.", "barriers_and_rates": "The barrier is the largest rise in free energy along the path, from the separate reactants, their complex, or any intermediate that is reached before that rise's top. B3LYP-D4, with estimated thermal terms, judges which minima off the path are so reached. But where such a minimum seemed deep enough to raise the barrier, and its way in lay within about 30 kJ/mol of that top, ωB97M-V at 25 °C settles it for all methods. Every method's barrier is along the path that is lowest by ωB97M-V, which needn't be its own lowest. Rates are Eyring's, with no tunnelling or recrossing. The continuum is that of pure water at 25 °C at every temperature, which is a rough stand-in for a hot or concentrated bath, and its own entropy is counted in the energy. Bringing molecules together costs a gas's entropy here, so a barrier from the separate reactants probably grows too fast with temperature, by roughly 15 kJ/mol in 100 K, and these rates give no reliable activation energy."}, "known_errors": "These calculations missed their check against measurements, in every method. On 31 measured rates of molecules in water, ωB97M-V's barriers are 13 kJ/mol (17%) off on average, which is over a hundredfold in rate. It orders 49 of 53 clearly different pairs of molecules' rates rightly, but its differences are about as far off as the measured ones are large. Against 19 etch rates of Si, Ge and their compounds, each taken as one site's barrier, it's 27 kJ/mol (30%) off, and orders only 16 of 21 clear pairs rightly, so it doesn't predict selectivities. Its 22 activation energies are 30 kJ/mol (51%) too low on average. No molecule tested an oxidation, fluoride's attack on Si, or any bond of Si or Ge but Si–O, and nothing tested HfO₂, ZrO₂, a low-k film or any III–V compound but AlN. For metals, ωB97M-V's barriers are 15 kJ/mol (29%) too low on average for eight exchanges on dissolved Al and Ga. Against nine etch rates of metals' oxides they are 44 (54%) too low, and order only 8 of 14 clear pairs rightly. In our own tests, three new searches in place of the one, with an earlier and less thorough way of following them up, moved 102 barriers by 4 kJ/mol (6%) on average, 13 of them by over 10, and by at most 26. Converging and vibrating the structures again in a triple-zeta basis on every atom moved 21 smaller cases' barriers by 1.2 kJ/mol (1.4%) on average, and by at most 4. The forces leave out the grid's response. Adding it, on a finer grid, moved 34 structures' free energies by 0.3 kJ/mol on average (0.4% of a typical barrier), and by at most 3.", "separate_reactants": {"about": "The zero of every level is the cluster alone at 1 mol/L, and the etchant together with its waters at 1 mol/L, each in the continuum. The cluster's form has NH₂(Zr)(Zr) and O(Zr) in place of the named form's NH(Zr)(Zr) and OH(Zr), since none was found that is clearly lower by ωB97M-V. Its metal has taken up no more water there, so the other levels include any that it then binds.", "cluster": {"centre": "Zr6", "centre's_charge": 1.72, "centre's_neighbours": [{"atoms": "Zr6–N5", "group": "NH₂(Zr), which leaves", "length_ang": 2.279, "bond_order": 0.47, "charge": -0.98, "hydrogen_bonds_accepted": 0}, {"atoms": "Zr6–O7", "group": "OH", "length_ang": 2.017, "bond_order": 0.82, "charge": -0.89, "hydrogen_bonds_accepted": 0, "angle_from_the_leaving_atom": 110}, {"atoms": "Zr6–O8", "group": "O", "length_ang": 1.844, "bond_order": 1.51, "charge": -0.93, "hydrogen_bonds_accepted": 1, "angle_from_the_leaving_atom": 101}, {"atoms": "Zr6–O9", "group": "OH", "length_ang": 2.02, "bond_order": 0.82, "charge": -0.89, "hydrogen_bonds_accepted": 0, "angle_from_the_leaving_atom": 112}], "highest_filled_eV": -10.32, "lowest_empty_eV": 0.493}, "etchant_with_its_waters": {"molecules": "F⁻ + 3 H₂O", "highest_filled_eV": -11.043, "imaginary_modes_counted_as_real_per_cm": ["44i"]}}, "mechanism": "binding first: the metal takes a new group, beside its waters or in place of one, and the bond breaks afterwards", "lowest_path_found": [{"point": "the reactants' complex", "molecules": "Zr₂H₁₃NO₉ + F⁻", "free_energy_at_25_C_kJ_per_mol": {"ωB97M-V": -123.3, "PBE0-D3(BJ)": -101.3, "r²SCAN-D4": -121.5, "LC-ωPBE-D3(BJ)": -117.4, "ωB97M-V in C-PCM": -176.5}, "energy_without_thermal_terms_by_ωB97M-V_kJ_per_mol": -208.9, "centre": "Zr6", "centre's_charge": 1.75, "centre's_neighbours": [{"atoms": "Zr6–N5", "group": "NH₂(Zr), which leaves", "length_ang": 2.239, "bond_order": 0.54, "charge": -0.97, "hydrogen_bonds_accepted": 0}, {"atoms": "Zr6–O7", "group": "OH", "length_ang": 1.988, "bond_order": 0.91, "charge": -0.88, "hydrogen_bonds_accepted": 0, "angle_from_the_leaving_atom": 128}, {"atoms": "Zr6–O8", "group": "OH", "length_ang": 2.107, "bond_order": 0.61, "charge": -0.9, "hydrogen_bonds_accepted": 1, "angle_from_the_leaving_atom": 80}, {"atoms": "Zr6–O11", "group": "OH", "length_ang": 1.997, "bond_order": 0.89, "charge": -0.85, "hydrogen_bonds_accepted": 0, "angle_from_the_leaving_atom": 114}, {"atoms": "Zr6–O13", "group": "OH", "length_ang": 2.108, "bond_order": 0.61, "charge": -0.9, "hydrogen_bonds_accepted": 1, "angle_from_the_leaving_atom": 80}]}, {"point": "saddle 1", "what": "Between the two ends of its descents, Zr6–F10 forms.", "unstable_mode_per_cm": "108i", "that_mode_mostly_changes": ["Zr6–F10"], "free_energy_at_25_C_kJ_per_mol": {"ωB97M-V": -110.5, "PBE0-D3(BJ)": -80.1, "r²SCAN-D4": -104.5, "LC-ωPBE-D3(BJ)": -100.6, "ωB97M-V in C-PCM": -175.3}, "energy_without_thermal_terms_by_ωB97M-V_kJ_per_mol": -194.1, "centre": "Zr6", "centre's_charge": 1.75, "centre's_neighbours": [{"atoms": "Zr6–N5", "group": "NH₂(Zr), which leaves", "length_ang": 2.294, "bond_order": 0.45, "charge": -0.99, "hydrogen_bonds_accepted": 0}, {"atoms": "Zr6–O7", "group": "OH", "length_ang": 1.99, "bond_order": 0.91, "charge": -0.84, "hydrogen_bonds_accepted": 0, "angle_from_the_leaving_atom": 104}, {"atoms": "Zr6–O8", "group": "OH", "length_ang": 2.092, "bond_order": 0.64, "charge": -0.9, "hydrogen_bonds_accepted": 1, "angle_from_the_leaving_atom": 78}, {"atoms": "Zr6–F10", "group": "F", "length_ang": 2.875, "bond_order": 0.1, "charge": -0.71, "hydrogen_bonds_accepted": 2, "angle_from_the_leaving_atom": 89}, {"atoms": "Zr6–O11", "group": "OH", "length_ang": 2.031, "bond_order": 0.81, "charge": -0.9, "hydrogen_bonds_accepted": 0, "angle_from_the_leaving_atom": 153}, {"atoms": "Zr6–O13", "group": "OH", "length_ang": 2.095, "bond_order": 0.64, "charge": -0.9, "hydrogen_bonds_accepted": 1, "angle_from_the_leaving_atom": 78}], "other_imaginary_modes_counted_as_real_per_cm": ["26i"]}, {"point": "intermediate 1", "what": "an intermediate with the bond whole, and a new group other than water on the metal", "molecules": "Zr₂H₁₃NO₉F⁻", "free_energy_at_25_C_kJ_per_mol": {"ωB97M-V": -172.3, "PBE0-D3(BJ)": -136.1, "r²SCAN-D4": -161.0, "LC-ωPBE-D3(BJ)": -163.6, "ωB97M-V in C-PCM": -245.4}, "energy_without_thermal_terms_by_ωB97M-V_kJ_per_mol": -244.8, "centre": "Zr6", "centre's_charge": 1.74, "centre's_neighbours": [{"atoms": "Zr6–N5", "group": "NH₂(Zr), which leaves", "length_ang": 2.287, "bond_order": 0.46, "charge": -1.0, "hydrogen_bonds_accepted": 0}, {"atoms": "Zr6–O7", "group": "OH", "length_ang": 2.035, "bond_order": 0.8, "charge": -0.89, "hydrogen_bonds_accepted": 0, "angle_from_the_leaving_atom": 159}, {"atoms": "Zr6–O8", "group": "OH", "length_ang": 2.023, "bond_order": 0.82, "charge": -0.88, "hydrogen_bonds_accepted": 0, "angle_from_the_leaving_atom": 99}, {"atoms": "Zr6–F10", "group": "F", "length_ang": 2.043, "bond_order": 0.59, "charge": -0.63, "hydrogen_bonds_accepted": 0, "angle_from_the_leaving_atom": 87}, {"atoms": "Zr6–O11", "group": "OH", "length_ang": 2.102, "bond_order": 0.6, "charge": -0.88, "hydrogen_bonds_accepted": 1, "angle_from_the_leaving_atom": 83}, {"atoms": "Zr6–O13", "group": "OH₂", "length_ang": 2.307, "bond_order": 0.32, "charge": -0.75, "hydrogen_bonds_accepted": 0, "angle_from_the_leaving_atom": 78}]}, {"point": "saddle 2", "what": "Between the two ends of its descents, Zr6–N5 breaks.", "unstable_mode_per_cm": "110i", "that_mode_mostly_changes": ["N5–Zr6"], "free_energy_at_25_C_kJ_per_mol": {"ωB97M-V": -114.2, "PBE0-D3(BJ)": -85.8, "r²SCAN-D4": -110.3, "LC-ωPBE-D3(BJ)": -103.3, "ωB97M-V in C-PCM": -178.6}, "energy_without_thermal_terms_by_ωB97M-V_kJ_per_mol": -192.7, "centre": "Zr6", "centre's_charge": 1.79, "centre's_neighbours": [{"atoms": "Zr6–N5", "group": "NH₂(Zr), which leaves", "length_ang": 3.271, "bond_order": 0.06, "charge": -1.01, "hydrogen_bonds_accepted": 1}, {"atoms": "Zr6–O7", "group": "OH", "length_ang": 2.094, "bond_order": 0.61, "charge": -0.88, "hydrogen_bonds_accepted": 1, "angle_from_the_leaving_atom": 71}, {"atoms": "Zr6–O8", "group": "OH", "length_ang": 2.017, "bond_order": 0.81, "charge": -0.91, "hydrogen_bonds_accepted": 0, "angle_from_the_leaving_atom": 62}, {"atoms": "Zr6–F10", "group": "F", "length_ang": 2.035, "bond_order": 0.6, "charge": -0.63, "hydrogen_bonds_accepted": 0, "angle_from_the_leaving_atom": 85}, {"atoms": "Zr6–O11", "group": "OH", "length_ang": 2.011, "bond_order": 0.85, "charge": -0.87, "hydrogen_bonds_accepted": 0, "angle_from_the_leaving_atom": 172}, {"atoms": "Zr6–O13", "group": "OH", "length_ang": 2.096, "bond_order": 0.62, "charge": -0.88, "hydrogen_bonds_accepted": 1, "angle_from_the_leaving_atom": 89}]}, {"point": "the products' complex", "molecules": "ZrH₉NO₅ + ZrH₄O₄F⁻", "free_energy_at_25_C_kJ_per_mol": {"ωB97M-V": -201.4, "PBE0-D3(BJ)": -172.7, "r²SCAN-D4": -196.6, "LC-ωPBE-D3(BJ)": -193.3, "ωB97M-V in C-PCM": -266.9}, "energy_without_thermal_terms_by_ωB97M-V_kJ_per_mol": -278.1, "centre": "Zr6", "centre's_charge": 1.79, "centre's_neighbours": [{"atoms": "Zr6–N5", "group": "NH₃(Zr), which leaves", "length_ang": 6.173, "bond_order": 0, "charge": -0.81, "hydrogen_bonds_accepted": 0}, {"atoms": "Zr6–O7", "group": "OH", "length_ang": 1.981, "bond_order": 0.9, "charge": -0.9, "hydrogen_bonds_accepted": 0}, {"atoms": "Zr6–O8", "group": "OH", "length_ang": 2.039, "bond_order": 0.77, "charge": -0.91, "hydrogen_bonds_accepted": 0}, {"atoms": "Zr6–F10", "group": "F", "length_ang": 2.041, "bond_order": 0.59, "charge": -0.64, "hydrogen_bonds_accepted": 0}, {"atoms": "Zr6–O11", "group": "OH", "length_ang": 2.067, "bond_order": 0.67, "charge": -0.9, "hydrogen_bonds_accepted": 1}, {"atoms": "Zr6–O13", "group": "OH", "length_ang": 2.102, "bond_order": 0.61, "charge": -0.88, "hydrogen_bonds_accepted": 1}]}], "barrier": {"at_25_C_kJ_per_mol": {"ωB97M-V": 58.2, "PBE0-D3(BJ)": 50.3, "r²SCAN-D4": 50.6, "LC-ωPBE-D3(BJ)": 60.3, "ωB97M-V in C-PCM": 66.8}, "range_over_the_methods_kJ_per_mol": 16.5, "that_range_as_percent_of_ωB97M-V's_barrier": 28, "by_ωB97M-V_it_runs": "from intermediate 1 to saddle 2", "its_parts_by_ωB97M-V_kJ_per_mol": {"energy_in_a_vacuum": 60.5, "the_continuum": -8.4, "zero_point_energy": 2.9, "thermal_enthalpy": -3.6, "minus_T_times_entropy": 6.9}, "the_same_rise_by_the_structures'_B3LYP-D4_kJ_per_mol": 56.3}, "rates": [{"celsius": 25, "barrier_by_ωB97M-V_kJ_per_mol": 58.2, "log10_of_the_rate_per_second_with_1_mol_per_L_of_etchant": {"ωB97M-V": 2.6, "PBE0-D3(BJ)": 4.0, "r²SCAN-D4": 3.9, "LC-ωPBE-D3(BJ)": 2.2, "ωB97M-V in C-PCM": 1.1}}, {"celsius": 80, "barrier_by_ωB97M-V_kJ_per_mol": 59.4, "log10_of_the_rate_per_second_with_1_mol_per_L_of_etchant": {"ωB97M-V": 4.1, "PBE0-D3(BJ)": 5.2, "r²SCAN-D4": 5.2, "LC-ωPBE-D3(BJ)": 3.8, "ωB97M-V in C-PCM": 2.8}}], "net_reaction": {"about": "That bond's reaction with the neutral reagent, between separate molecules in the continuum with no explicit water, each at 1 mol/L but for water, which is pure. The form of [OH][Zr]([OH])([OH])[NH][Zr]([OH])([OH])[OH] that is used has NH₂(Zr)(Zr) and O(Zr) in place of the named form's NH(Zr)(Zr) and OH(Zr), since none was found that is clearly lower by ωB97M-V. The form of [NH2][Zr]([OH])([OH])[OH] that is used has NH₃(Zr) and O(Zr) in place of the named form's NH₂(Zr) and OH(Zr), since none was found that is clearly lower by ωB97M-V. Against eight measured equilibria, ωB97M-V's net reactions are 28 kJ/mol (109%) too favourable for the four in which HF replaces a borate's OH, and 6 (47%) off on average for the rest. Against the NBS tables (Wagman et al., J. Phys. Chem. Ref. Data 11, Suppl. 2, 1982), ωB97M-V in SMD hydrates a lone HF 14 kJ/mol (43%) too weakly, and a water 4 kJ/mol (16%) too strongly, which by itself makes the side with HF too high.", "smiles": "F + [OH][Zr]([OH])([OH])[NH][Zr]([OH])([OH])[OH] >> [NH2][Zr]([OH])([OH])[OH] + [OH][Zr]([OH])([OH])[F]", "free_energy_at_25_C_kJ_per_mol": {"ωB97M-V": -130.4, "PBE0-D3(BJ)": -124.3, "r²SCAN-D4": -131.0, "LC-ωPBE-D3(BJ)": -132.1, "CCSD(T)": -128.6, "ωB97M-V in C-PCM": -132.8}, "energy_without_thermal_terms_by_ωB97M-V_kJ_per_mol": -114.0}, "starts_in_the_search": 11094, "series": ["M(OH)₃–NHM(OH)₃, in which what changes is the element M", "Zr(OH)₃–NHZr(OH)₃ with each etchant"], "structures_ang": {"the separate cluster": ["O -0.404 -3.566 0.684", "Zr -0.203 -1.838 -0.260", "O 1.083 -1.861 -1.751", "O -1.962 -1.108 -0.717", "N 0.526 -0.231 1.050", "Zr 0.048 1.862 0.284", "O 1.466 2.462 -1.020", "O -1.546 1.562 -0.593", "O -0.195 3.187 1.789", "H 0.190 -4.330 0.630", "H 1.026 -1.439 -2.622", "H 0.091 -0.322 1.978", "H 1.539 -0.306 1.209", "H 1.348 2.499 -1.980", "H -1.959 -0.107 -0.762", "H -1.048 3.538 2.081"], "the reactants' complex": ["O 0.024 -0.503 -3.296", "Zr -0.971 0.060 -1.655", "O -2.676 -1.020 -1.833", "O -1.820 0.503 0.447", "N 0.938 0.916 -0.658", "Zr 1.472 0.366 1.445", "O 0.499 -0.838 2.694", "O 0.041 1.865 1.824", "O -0.229 -1.837 -0.564", "F -1.697 -1.813 1.549", "O 3.156 1.209 2.111", "O -1.579 1.869 -2.258", "O 2.208 -1.334 0.438", "H 0.462 -1.320 -3.566", "H -3.136 -1.563 -1.180", "H -1.881 -0.361 0.959", "H 0.844 1.933 -0.739", "H -0.340 -1.264 2.383", "H 2.794 -1.224 -0.326", "H -0.784 -1.976 0.262", "H 0.717 -1.782 -0.242", "H -1.239 1.099 1.002", "H 3.551 1.100 2.987", "H 1.701 0.660 -1.291", "H 0.122 2.726 1.390", "H -2.177 2.528 -1.884"], "saddle 1": ["O -0.169 -0.682 -3.427", "Zr -1.082 0.013 -1.786", "O -2.849 -0.980 -1.831", "O -1.868 0.631 0.313", "N 0.824 0.763 -0.775", "Zr 1.479 0.302 1.374", "O 3.232 1.231 1.541", "O 0.086 1.836 1.665", "O -0.349 -1.904 -0.682", "F -0.911 -1.259 1.713", "O 1.240 -0.555 3.200", "O -1.603 1.816 -2.484", "O 2.056 -1.439 0.362", "H 0.249 -1.527 -3.639", "H -3.376 -1.332 -1.102", "H -1.696 -0.151 0.922", "H 0.802 1.784 -0.859", "H 3.343 2.133 1.875", "H 2.345 -2.178 0.918", "H -0.690 -1.835 0.261", "H 0.631 -1.864 -0.499", "H -1.265 1.300 0.743", "H 0.401 -1.050 3.205", "H 1.593 0.461 -1.383", "H -0.177 2.006 2.582", "H -2.245 2.482 -2.206"], "intermediate 1": ["O -1.129 -1.094 1.644", "Zr -0.766 1.006 1.682", "O -2.685 1.588 1.972", "O -0.196 0.948 3.648", "N -0.903 0.569 -0.583", "Zr 0.333 -0.646 -2.075", "O 1.479 -2.155 -2.817", "O 0.332 0.643 -3.635", "O 1.475 0.381 1.382", "F -1.437 -1.452 -2.699", "O 1.951 0.309 -1.132", "O -0.127 2.873 1.161", "O 0.139 -2.110 -0.303", "H -1.004 -1.554 2.486", "H -3.404 1.016 2.272", "H 0.578 0.506 4.022", "H -1.846 0.174 -0.678", "H 1.831 -2.932 -2.362", "H -0.122 -3.025 -0.479", "H 2.100 0.969 1.830", "H 1.748 0.366 0.398", "H -0.394 -1.778 0.514", "H 2.853 0.051 -1.370", "H -0.972 1.496 -1.019", "H -0.326 0.682 -4.343", "H 0.494 3.170 0.484"], "saddle 2": ["O 1.984 0.402 0.190", "Zr 1.178 -1.754 -0.237", "O 2.506 -1.683 -1.769", "O 2.300 -2.295 1.399", "N -0.469 -0.862 -1.285", "Zr -1.417 2.081 -0.217", "O -2.071 0.611 1.124", "O -0.255 2.005 -1.864", "O -0.306 -1.239 1.448", "F -3.158 1.698 -1.199", "O -1.940 3.979 0.192", "O 0.639 -3.697 -0.557", "O 0.267 2.141 1.030", "H 2.765 0.437 0.762", "H 3.005 -0.891 -2.010", "H 2.161 -2.165 2.346", "H -0.505 -1.040 -2.292", "H -2.942 0.226 0.947", "H 1.332 1.096 0.550", "H -1.019 -0.517 1.344", "H 0.053 -1.152 2.343", "H 0.161 2.040 1.986", "H -2.812 4.329 -0.044", "H -1.435 -0.872 -0.953", "H -0.036 1.054 -1.972", "H 0.017 -3.932 -1.260"], "the products' complex": ["O 3.446 0.697 -1.183", "Zr 1.874 0.138 -0.030", "O 1.372 -1.685 -0.893", "O 2.978 -0.701 1.480", "N 2.190 2.213 1.173", "Zr -2.728 -0.838 -0.975", "O -1.277 -2.181 -1.103", "O -4.532 -1.589 -0.392", "O 0.226 -0.090 1.574", "F -3.345 -0.967 -2.916", "O -2.329 1.152 -1.367", "O 0.429 1.092 -1.029", "O -2.273 -0.369 1.023", "H 4.379 0.599 -0.946", "H 1.836 -2.486 -0.610", "H 2.779 -0.967 2.386", "H 1.506 2.324 1.926", "H -0.299 -2.011 -1.041", "H -2.769 0.313 1.497", "H 0.415 -0.682 2.316", "H -0.767 -0.196 1.356", "H 2.089 3.031 0.566", "H -2.556 1.490 -2.246", "H 3.115 2.283 1.607", "H -5.217 -1.771 -1.050", "H -0.542 1.201 -1.122"]}, "run_times": ["search by a learned potential (OrbMol-v2) plus a model of solvation (26 atoms): 865 s on 32 vCPUs (AMD EPYC).", "convergence of saddles, with the descents to their ends, by B3LYP-D4 in C-PCM water, in PySCF, 2 runs (26 atoms): 966 to 977 s each on 16 vCPUs (AMD EPYC).", "relaxation of the lowest candidates by B3LYP-D4 in C-PCM water, in PySCF, 3 runs (26 atoms): 650 to 791 s each on 16 vCPUs (AMD EPYC).", "search by a learned potential (OrbMol-v2) plus a model of solvation, 9 runs (10 to 26 atoms): 28 to 1,365 s each on 16 vCPUs (AMD EPYC, Intel Xeon).", "vibrations by B3LYP-D4 in C-PCM water, in PySCF, 5 runs (26 atoms): 670 to 830 s each on 32 vCPUs (AMD EPYC, Intel Xeon).", "def2-TZVPD single points in PySCF, in four functionals in SMD water, and in ωB97M-V also in C-PCM and a vacuum, 5 runs (26 atoms): 720 to 862 s each on 8 vCPUs (AMD EPYC, Intel Xeon).", "relaxation of the lowest candidates by B3LYP-D4 in C-PCM water, in PySCF, 2 runs (16 atoms): 398 to 1,975 s each on 8 vCPUs (AMD EPYC).", "vibrations by B3LYP-D4 in C-PCM water, in PySCF, 2 runs (16 atoms): 328 to 450 s each on 16 vCPUs (AMD EPYC, Intel Xeon).", "def2-TZVPD single points in PySCF, in four functionals in SMD water, and in ωB97M-V also in C-PCM and a vacuum, 6 runs (2 to 16 atoms): 11 to 587 s each on 4 vCPUs (AMD EPYC, Intel Xeon).", "relaxation of the lowest candidates by B3LYP-D4 in C-PCM water, in PySCF, 4 runs (2 to 10 atoms): 12 to 149 s each on 4 vCPUs (AMD EPYC, Intel Xeon).", "vibrations by B3LYP-D4 in C-PCM water, in PySCF, 4 runs (2 to 10 atoms): 7 to 144 s each on 4 vCPUs (AMD EPYC, Intel Xeon).", "search by a learned potential (OrbMol-v2) plus a model of solvation, 3 runs (2 to 10 atoms): 11 to 240 s each on 4 vCPUs (AMD EPYC)."]}